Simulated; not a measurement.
{"formula": "Cu6Zn3Ge", "space_group": "P2_1/m", "property": "relaxed structure and formation energy", "method": {"name": "r²SCAN", "program": "dft", "known_error": "On alloys and other crystals with few anions or none in our tests, it missed measured formation enthalpies by 0.05 eV per atom and volumes by 1.5% on average. Its competing phases and elements may have used any of our builds. Put on one zero, their energies agreed within 0.13 meV per atom in nine of ten, but about one magnetic run in fifty ended in another state."}, "notes": ["A learned potential took the relaxation's first steps, and DFT finished it. No distortion of lower symmetry was looked for, except any that an order of spins or orbitals brings, so the crystal may be unstable against one.", "The hull is built from a list of measured and predicted phases of these elements, in the same method. Most of those were relaxed by a learned potential and then loosely by DFT, which in a few left the potential's cell as it was.", "In our tests the cohesive energies of 22 transition metals missed by 0.4 eV per atom on average, and a compound carries its elements' errors in proportion.", "The states at the Fermi level are averaged over about 0.1 eV.", "A label such as Cu1 counts that element's sites, in the structure's order.", "The formation energy is relative to fcc Cu, hcp Zn and diamond Ge.", "Our list of phases has no other structure of this formula, so none was compared."], "values": {"formation_energy_eV_per_atom": -0.031, "energy_above_hull_meV_per_atom": 48, "cohesive_energy_eV_per_atom": 3.2, "band_gap_eV": 0.0, "states_at_fermi_level_per_eV_per_atom": 0.25, "unenhanced_sommerfeld_coefficient_mJ_per_K2_per_mol_of_atoms": 0.58, "density_g_per_cm3": 8.66, "volume_Å3_per_atom": 12.47, "magnetic_order": "none", "dimensions_of_bonding": 3, "is_polar": false, "nearest_neighbours_Å": {"Cu–Ge": 2.5, "Cu–Cu": 2.52, "Cu–Zn": 2.56}, "neighbours": {"Cu1": "5 Cu (1 at 2.55, 2 at 2.63 and 2 at 2.64 Å) and 7 Zn at 2.56 to 2.62 Å [cuboctahedron]", "Cu2 and Cu5": "4 Zn at 2.56 to 2.63 Å, 3 Ge at 2.59 to 2.72 Å and 5 Cu at 2.62 to 2.66 Å [cuboctahedron]", "Cu3": "8 Cu at 2.52 to 2.63 Å, 2 Ge at 2.56 Å and 2 Zn at 2.60 Å [cuboctahedron]", "Cu4": "1 Ge at 2.51 Å, 7 Cu at 2.52 to 2.66 Å and 4 Zn (2 at 2.56, 1 at 2.58 and 1 at 2.61 Å) [cuboctahedron]", "Cu6": "1 Ge at 2.50 Å, 5 Zn at 2.56 to 2.64 Å and 6 Cu (2 at 2.59, 2 at 2.63 and 2 at 2.64 Å) [cuboctahedron]", "Zn1 and Zn3": "8 Cu at 2.56 to 2.64 Å and 4 Zn at 2.63 to 2.65 Å [cuboctahedron]", "Zn2": "10 Cu at 2.56 to 2.62 Å and 2 Zn at 2.65 Å [cuboctahedron]", "Ge": "10 Cu at 2.50 to 2.72 Å and 2 Ge at 2.83 Å [cuboctahedron]"}, "shortest_distances_of_other_pairs_Å": {"Zn–Ge": 3.57}, "lowest_mixture_of_other_formulas": [{"formula": "Cu3Zn", "space_group": "Pm-3m", "share_of_atoms": 0.695, "formation_energy_eV_per_atom": -0.076, "structure_is_by_analogy": true}, {"formula": "Cu5Zn8", "space_group": "I-43m", "share_of_atoms": 0.205, "formation_energy_eV_per_atom": -0.126, "structure_is_from": "the Materials Project"}, {"formula": "Ge", "share_of_atoms": 0.1}], "energy_above_that_mixture_meV_per_atom": 48}, "structure": {"cell": {"a": 8.085, "b": 3.729, "c": 8.275, "beta": 91.42}, "sites": [["Cu", "2e", 0.0541, 0.25, 0.4011], ["Cu", "2e", 0.2515, 0.25, 1], ["Cu", "2e", 0.3509, 0.25, 0.3045], ["Cu", "2e", 0.4468, 0.25, 0.5961], ["Cu", "2e", 0.6548, 0.25, 0.1996], ["Cu", "2e", 0.8472, 0.25, 0.7983], ["Zn", "2e", 0.1445, 0.25, 0.6995], ["Zn", "2e", 0.7486, 0.25, 0.501], ["Zn", "2e", 0.9555, 0.25, 0.1018], ["Ge", "2e", 0.5528, 0.25, 0.8833]], "relaxed_in": "r²SCAN", "before_relaxation": {"source": "a calculated one from the Alexandria database", "space_group": "P2_1/m", "cell": {"a": 7.841, "b": 3.911, "c": 8.585, "beta": 96.91}, "sites": [["Cu", "2e", 0.0523, 0.25, 0.4021], ["Cu", "2e", 0.2543, 0.25, 0.9968], ["Cu", "2e", 0.3474, 0.25, 0.2992], ["Cu", "2e", 0.4465, 0.25, 0.5899], ["Cu", "2e", 0.6506, 0.25, 0.198], ["Cu", "2e", 0.854, 0.25, 0.7982], ["Zn", "2e", 0.1479, 0.25, 0.6978], ["Zn", "2e", 0.7481, 0.25, 0.5032], ["Zn", "2e", 0.9557, 0.25, 0.1036], ["Ge", "2e", 0.5549, 0.25, 0.8753]]}}, "notes_on_the_results": {"notes": ["No lower state came from starting with parallel spins."]}, "run_times": {"relaxation_and_ground_state": ["The learned potential PET-MAD, first guess at the structure, which DFT may not use (20 atoms): 12 s on 4 vCPUs (Intel Xeon).", "r²SCAN single point (20 atoms, 36 k-points, spin-polarised): 41 s on 4 vCPUs (Intel Xeon).", "r²SCAN single point, 4 runs (20 atoms): from 6 s (126 k-points, light settings) to 30 s (126 k-points, spin-polarised, light settings) on 16 vCPUs, summing to 70 s.", "r²SCAN relaxation, 3 runs (20 atoms): from 15 s (160 k-points, 5 steps) to 90 s (150 k-points, 10 steps) on 16 vCPUs, summing to 3.0 min.", "r²SCAN single point with band energies (20 atoms, 192 k-points, bands at 268 k-points): 62 s on 16 vCPUs (Intel Xeon).", "Together these used 88 vCPU-minutes."]}}